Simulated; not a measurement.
{"formula": "BiGaS3", "space_group": "Ama2", "property": "refractive index and optical absorption", "method": {"name": "r²SCAN+rVV10 by independent particles, moved to HSE06's gap, without excitons, local fields, phonons or spin–orbit coupling", "program": "dft", "known_error": "In our tests on 54 crystals with direct gaps over 1.2 eV, it missed the refractive index measured below the gap by 3% on average, while Abbe numbers were about a quarter too high, and absorption near the edge was often only half the measured."}, "notes": ["Local fields would lower the index and the absorption most for light polarised perpendicular to its layers. In our tests on four layered semiconductors, that index less the one within the layers was 0.2 to 0.6 too high, so a large birefringence may be half the real one, and a small one many times too small or of the wrong sign. If p, d or f levels of Bi form a band edge, spin–orbit coupling mixes them, which can shrink the spread between polarisations.", "The onsets share the error of HSE06's gap. In our tests on 56 compounds of Tl, Pb or Bi, HSE06 without spin–orbit coupling missed the measured gap by 0.5 eV on average, and was usually too wide.", "Coordinates of k are in the reciprocal axes of the conventional cell.", "The remaining notes are on the crystal's structure and ground state.", "Without spin–orbit coupling, the gap in r²SCAN+rVV10 of a compound of Pb, Bi or Po can be far wider than the real one, as it is in PbTe and Bi₂Te₃.", "With spin–orbit coupling a gap in r²SCAN+rVV10 is usually too narrow, so it needn't be nearer the real one than the gap without."], "caution": "Some of these results are doubtful; see the notes after them.", "structure": {"cell": {"a": 3.872, "b": 21.377, "c": 6.173}, "sites": [["Bi", "4b", 0.25, 0.1625, 0], ["Ga", "4b", 0.25, 0.3874, 0.0495], ["S", "4b", 0.25, 0.0693, 0.7074], ["S", "4b", 0.25, 0.2904, 0.2044], ["S", "4b", 0.25, 0.4103, 0.6973]], "relaxed_in": "r²SCAN+rVV10", "starting_structure": "a calculated one from the Alexandria database"}, "values": {"refractive_index_at_long_wavelengths": 2.72, "electronic_permittivity": 7.39, "refractive_index_at_589_nm": 2.97, "refractive_index_at_589_nm_by_polarisation": {"along a": 3.0, "along b": 2.96, "along c": 2.95}, "birefringence_at_long_wavelengths": 0.046, "birefringence_at_589_nm": 0.056, "abbe_number": null, "onset_of_direct_absorption_at_1_per_μm_eV": 2.7, "onset_above_band_gap_eV": 0.3, "onset_of_direct_absorption_at_10_per_μm_eV": 3.19, "direct_absorption_at_589_nm_per_μm": 0, "efficiency_of_an_ideal_solar_cell_0.5_μm_thick_by_direct_absorption_percent": 8.6}, "ground_state": {"method": "r²SCAN+rVV10", "program": "dft", "energy_above_hull_meV_per_atom": 43, "magnetic_order": "none"}, "notes_on_the_results": {"notes": ["Every transition is moved up by 0.47 eV, which makes the least direct gap 2.51 eV, as in HSE06. The band gap in HSE06 is 2.41 eV, and without phonons nothing is absorbed between the two.", "The transition across r²SCAN+rVV10's least direct gap, at the zone-boundary point k = (0, 1, 0), is allowed: its Kane energy 2|p|²/m is 1.38 eV, as a mean over polarisations (0.00 along a, 4.1 along b and 0.00 along c).", "Some polarisation reaches 1 per μm at 2.53 eV, and at 3.02 eV all of them do, a spread of 0.49 eV. By axis, it is first reached at 3.02 eV along a, 2.53 eV along b and 2.96 eV along c.", "Up to 10 eV, the mean ε₂, smoothed, has peaks of 15 at 4.6 eV and 13 at 5.2 eV.", "The mean index rises by 0.2658 from 656 to 486 nm, for an Abbe number of 7.4, which doesn't count, since the crystal absorbs at or near those wavelengths.", "Sunlight (AM1.5G) offers 7.4 mA/cm² above the band gap of 2.41 eV, of which a film 500 nm thick on a mirror, with no reflection at its front, absorbs 4.4 by direct transitions. With only the radiative loss of a perfect absorber with that gap, a film's efficiency would be 8.6%.", "Spin–orbit coupling, which is left out, narrows the least direct gap by 0.43 eV, and may move the onsets by as much. The absorption at 589 nm could then be much stronger. A solar cell's efficiency could be far from this one.", "The remaining notes are on the crystal's structure and ground state.", "Learned potentials relaxed some other structures of this formula and put them higher, and DFT didn't calculate them, so one may still be lower."]}, "run_times": {"this_property": ["HSE06 single point with band energies (10 atoms, 48 k-points, bands at 4 k-points): 33 s on 16 vCPUs (AMD EPYC).", "r²SCAN+rVV10 single point with independent-particle optics, 2 runs (10 atoms, 80 k-points): 31 s (1 k-point for the optics, 19 empty bands) and 3.0 min (47 empty bands) on 4 vCPUs (AMD EPYC).", "Together these used 23 vCPU-minutes."]}}